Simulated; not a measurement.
{"formula": "PrPdSn", "space_group": "P-62m", "property": "Mössbauer parameters", "of": {"nucleus": "119Sn"}, "method": {"name": "r²SCAN", "program": "our DFT code", "known_error": "In our tests its isomer shifts missed 27 measured ones by 0.12 mm/s on average, and its splittings were typically a quarter off, and too large for tin(II)."}, "notes": ["The parameters are for atoms at rest. Velocities are for the γ ray of 23.87 keV. The splitting has the sign of eQVzz, for the excited level's tabulated quadrupole moment Q of −132 mb (Stone, IAEA, INDC(NDS)-0833, 2021).", "The isomer shift is against CaSnO₃ or SnO₂, from the density at the nucleus by a straight line that is fitted to the measured shifts of 27 sites. How well it ranks similar crystals hasn't been tested. Any hyperfine field from the 4f moments of Pr is left out.", "Spin–orbit coupling is left out, which can move the gradients at and beside Sn. In our tests it moved some heavy elements' by next to nothing, and Bi's in Bi₂Se₃ by over half.", "The remaining notes are on the crystal's structure and ground state.", "Pr is calculated as trivalent, with its 4f electrons held in the core, so their moment and levels are left out. Its PAW file is pslibrary's, regenerated with an added f projector that was set by agreement with VASP.", "The ground state's values with spin–orbit coupling are our DFT code's without it, plus the changes that VASP finds in r²SCAN, since our DFT code can't add it with our PAW files that hold 4f electrons in the core."], "structure": {"cell": {"a": 7.653, "c": 4.16}, "sites": [["Pr", "3f", 0.4125, 0, 0], ["Pd", "1a", 0, 0, 0], ["Pd", "2d", "1/3", "2/3", 0.5], ["Sn", "3g", 0.7507, 0, 0.5]], "relaxed_in": "r²SCAN", "starting_structure": "a calculated one from the Materials Project"}, "values": {"sites": {"Sn": {"isomer_shift_mm_per_s": 1.79, "quadrupole_splitting_mm_per_s": -0.82, "Vzz_1e21_V_per_m2": 9.79, "asymmetry": 0.24, "Vzz_axis": "at right angles to c"}}}, "ground_state": {"method": "r²SCAN", "program": "our DFT code", "energy_above_hull_meV_per_atom": 0, "magnetic_order_without_4f_moments": "none"}, "notes_on_the_results": {"notes": ["By Löwdin's projections, Sn's valence shell holds 1.38 s and 2.95 p electrons, of which the p orbital along the axis of Vzz holds 0.88 electrons, and the two across it 1.03 each on average. These counts move charge from anions to cations, so they compare only between sites with like neighbours, and to about 0.03 electron. In our tests an imbalance of under 0.2 electron followed the gradient poorly. In a few test crystals an s electron was worth about +3.6 mm/s of shift, and a p electron −0.4."]}, "run_times": {"this_property": ["Our DFT code, r²SCAN single point with electric field gradients (9 atoms, 2,420 k-points): 28 s on 16 vCPUs (AMD EPYC).", "Our DFT code, r²SCAN single point with electric field gradients (9 atoms, 1,215 k-points): 63 s on 4 vCPUs (AMD EPYC).", "Our DFT code, r²SCAN single point (9 atoms, 588 k-points): 49 s on 4 vCPUs (AMD EPYC).", "Together these used 15 vCPU-minutes."]}}